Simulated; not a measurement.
{"formula": "Ca8Mg2Ag", "space_group": "C2/m", "property": "Bader charges", "method": {"name": "r²SCAN, with Bader's analysis of the density", "program": "our DFT code", "known_error": "In our tests on over 100 crystals, our DFT code's and VASP's mean charges of an element differed by 0.01 e in the median, and by about 0.3 e at most, in perchlorates, where our DFT code's match a calculation with all the electrons."}, "notes": ["A Bader charge is not an oxidation state: in a salt it's usually smaller, and in an alloy it also counts how the atoms share the space.", "Our own script averages the atoms' charges, and gives any maximum of the density on a bond between two like atoms of a non-metal or metalloid to those atoms.", "Electrons between the atoms, as in an electride, count as an atom's unless the density has a maximum there."], "values": {"mean_charges_e": {"Ca": 1.1, "Mg": -2.85, "Ag": -3.1}, "mean_basin_volumes_Å3": {"Ca": 21.5, "Mg": 74.8, "Ag": 68.0}}, "structure": {"cell": {"a": 19.272, "b": 5.72, "c": 7.444, "beta": 108.08}, "sites": [["Ca", "4i", 0.0952, 0, 0.4321], ["Ca", "4i", 0.1509, 0, 0.9562], ["Ca", "4i", 0.2965, 0, 0.7144], ["Ca", "4i", 0.4821, 0, 0.2206], ["Mg", "4i", 0.3178, 0, 0.2848], ["Ag", "2a", 0, 0, 0]], "relaxed_in": "r²SCAN", "starting_structure": "a calculated one from the Alexandria database"}, "ground_state": {"method": "r²SCAN", "program": "our DFT code", "energy_above_hull_meV_per_atom": 50, "magnetic_order": "none"}, "run_times": {"this_property": ["Our DFT code, r²SCAN single point with Bader charges (11 atoms, 243 k-points): 15 s on 16 vCPUs (AMD EPYC)."]}}